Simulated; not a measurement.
{"formula": "SiC", "space_group": "F-43m", "property": "point defect", "of": {"defect": "Ge on Si's site"}, "method": {"name": "HSE06 supercell at one k-point, with the atoms relaxed from where r²SCAN left them after a search in PBEsol, and corrected for its size, with r²SCAN's changes of energy in a larger supercell of 144 atoms", "program": "VASP 6.6.1, with our DFT code for the band gap and the permittivities, and pydefect 0.10.1 for the correction", "known_error": "This sort of defect wasn't checked systematically, but donors' levels deeper than 0.1 eV were 0.3 eV from measured ones on average, and anion vacancies' 0.5 eV; those tests had no larger supercell and no relaxation in the hybrid. This method failed a later check on impurities of many sorts, though it would have passed without the cases in Ge. It missed 11 of 52 measured levels, and we allowed at most a fifth. With each missed one put at a band edge, it was off by 17% of the gap on average, and a guess of mid-gap by 24%. That leaves out 54 more, which it hadn't settled or hadn't been run for. Of the 33 in hosts other than Ge it missed 2, and was off by 9%, against that guess's 24%."}, "notes": ["An electron that might trap itself beside it wasn't sought. Only the nearest neighbours are listed, so longer bonds may be left out.", "The remaining notes are on the crystal's structure and ground state.", "The gap in r²SCAN is typically 20 to 30% too narrow, by our tests."], "structure": {"cell": {"a": 4.356}, "sites": [["Si", "4a", 0, 0, 0], ["C", "4c", 0.25, 0.25, 0.25]], "relaxed_in": "r²SCAN", "starting_structure": "a measured one from the Crystallography Open Database"}, "values": {"host_band_gap_eV": 2.23, "stable_charges": [0], "transition_levels": []}, "ground_state": {"method": "r²SCAN", "program": "our DFT code", "energy_above_hull_meV_per_atom": 0, "magnetic_order": "none"}, "notes_on_the_results": {"notes": ["Charges from +2 to −2 were calculated, in a supercell of 72 atoms whose images lie 9.7 Å apart. There, at one mean-value k-point, away from Γ, VASP relaxed 14 defect structures with PBEsol, and then, with r²SCAN, the best at each charge that the defect held. A relaxation stops, often at its first step in the second functional, once it is predicted to gain under 4 meV more in the first or 8 meV in the second, and that gain is counted. One that runs out of steps may have up to 50 meV left. The size correction (after Kumagai and Oba) uses a static permittivity of 9.8.", "VASP then relaxed the perfect cell and one of the defect's structures in HSE06, on the same lattice. The perfect cell's atoms hardly moved. The valence-band top is the perfect cell's highest level, moved by r²SCAN's step from its k-point to the true top, and the gap of 2.2 eV is HSE06's by our DFT code.", "With r²SCAN, VASP also relaxed the states that are stable or nearly so in a larger supercell, of 144 atoms whose images lie 12.7 Å apart, and corrected them likewise. That changed their energies by 0.00 eV at 0. HSE06 wasn't run in that cell, and its energies at those charges are given the same changes.", "The defect is neutral at every Fermi level, with no level found in the gap. No positive state was found to be stable in the gap. No negative state was found to be stable in the gap.", "Counting from the valence-band top, the study from r²SCAN's energies, in the same gap, has no level in the gap.", "At a charge of 0, it has 4 C at 1.96 Å, where Si had 4 C at 1.89 Å.", "The defect's own relaxation in HSE06 gained 0.00 eV at 0.", "The functionals r²SCAN, HSE06 and DD-RSH-CAM agree that this defect stays neutral, with no donor or acceptor level. These results aren't independent: each hybrid starts from r²SCAN's structures and spins and tries no other charge, and r²SCAN takes HSE06's band edges.", "Across a series of dopants on Si's site in this crystal, r²SCAN, HSE06 and DD-RSH-CAM mostly agree on the trend of the levels that all three give as values. Among 16 dopants, 63 pairs of those levels have the same charges and lie at least 5% of the gap apart in some functional, and all three put 58 of these pairs in the same order. That leaves out any level that one of them doesn't settle, on which they may agree less. On whether a dopant can turn positive, negative, both or neither anywhere in the gap, they agree for 14 of the 20 whose stable charges all three give."]}, "run_times": {"this_property": ["Our DFT code, r²SCAN single point (2 atoms, 432 k-points): 3 s on 4 vCPUs (AMD EPYC).", "Our DFT code, HSE06 single point with band energies (2 atoms, 432 k-points, bands at 1 k-point): 4 s on 16 vCPUs (AMD EPYC).", "Our DFT code, r²SCAN single point with band energies (2 atoms, 10×10×10 k-mesh, bands at 4 k-points): 3 s on 4 vCPUs (AMD EPYC).", "Our DFT code, r²SCAN DFPT Γ-point phonons, permittivity and Born charges with their ground state (2 atoms, 432 k-points, further k-points of its own for the field's response): 5 s on 4 vCPUs (AMD EPYC).", "pydefect, finite-size charge corrections, 11 runs: 1 to 3 s each on 4 vCPUs (AMD EPYC), summing to 19 s.", "Its runs, timed or not, include those on the perfect crystal, and the semilocal search for the defect's structures."]}}